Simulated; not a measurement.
{"formula": "Li2NiSnO4", "space_group": "I-4m2", "property": "band gap", "method": {"name": "HSE06, without phonons or spin–orbit coupling, but for the values that name the coupling", "program": "dft", "known_error": "In our tests on 44 magnetic insulators of 3d metals, HSE06 missed the measured gap, mostly an edge of absorption, by 0.7 eV on average, and was usually too wide."}, "notes": ["Whether the gap is direct is judged in the zone of the magnetic cell, which is twice as large as the crystal's primitive cell and folds its bands.", "Excitations within a partly filled d shell can absorb light far below this gap.", "That is with the moments along c, and is only an estimate, since a magnet's band edges may be other states in the two methods.", "The remaining notes are on the crystal's structure and ground state.", "r²SCAN+U can choose the wrong magnetic order, or give one to a crystal that really has none."], "structure": {"cell": {"a": 4.183, "c": 8.715}, "sites": [["Li", "2a", 0, 0, 0], ["Li", "2c", 0, 0.5, 0.25], ["Ni", "2b", 0, 0, 0.5], ["Sn", "2d", 0, 0.5, 0.75], ["O", "4e", 0, 0, 0.2602], ["O", "4f", 0, 0.5, 0.5186]], "relaxed_in": "r²SCAN+U (U = 2.4 eV on Ni)", "starting_structure": "a calculated one from the Alexandria database"}, "values": {"band_gap_eV": 3.54, "gap_type": "indirect", "least_direct_gap_eV": 3.86, "band_gap_with_spin_orbit_eV": 3.53, "sizes_of_the_largest_moments_within_atomic_spheres_μB": {"Ni": 1.69}}, "ground_state": {"method": "r²SCAN+U", "program": "dft", "energy_above_hull_meV_per_atom": 12, "band_gap_eV": 2.66, "band_gap_with_spin_orbit_eV": 2.65, "magnetic_order": "antiferromagnetic"}, "notes_on_the_results": {"notes": ["The gap with spin–orbit coupling is HSE06's, less the 0.01 eV that the coupling takes from the gap in r²SCAN+U on this structure."]}, "run_times": {"this_property": ["HSE06 single point with band energies (16 atoms, 48 k-points, bands at 4 k-points, spin-polarised): 30 s on 16 vCPUs (AMD EPYC)."]}}